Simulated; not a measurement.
{"fragment": "Al(iPr-amd)(CH3)", "formula": "AlC9H20N2", "abbreviations": {"iPr-amd": "N,N'-diisopropylacetamidinate, C8H17N2"}, "face": "θ-CuAl₂(001)", "about": "Part of a network of reactions for the thermal atomic layer deposition of CuAl2 on itself. The slab was cut from the crystal at rev-vdW-DF2's lattice (a = 6.044, c = 4.870 Å), and is 7.1 Å thick, with its lowest 55% of atoms held and Al outermost. In rev-vdW-DF2 it had the lowest surface energy of 29 endings of 9 low-index faces that aren't polar, each in its smallest cell, at chemical potentials midway between those of the film's equilibria with its two neighbouring solids. In rev-vdW-DF2's tests of this slab with Cl, CO and an adatom, a finer k-mesh than the energies' moved an energy of adsorption by up to 0.07 eV (5.8%), a wider cell (where the site was the same) by 0.02 eV (1.8%), and more held layers by 0.10 eV (8.0%), where the percentages are of those energies' mean size. The film is taken to be this form of the crystal, though it may grow in another, or be amorphous.", "method": "Plane-wave PAW DFT. rev-vdW-DF2 made the structures and vibrations, from starts that learned potentials proposed, and r²SCAN+rVV10, optB88-vdW and RPBE are single points on those structures. optB88-vdW is close kin to rev-vdW-DF2, so their agreement shows little, and RPBE has no dispersion, so it binds large fragments too weakly. A star marks what is adsorbed. Each fragment is alone in its cell on a clean face, where a film that grows is crowded and rough. Energies are electronic, with no zero-point energy unless they say so. The slab is Al80Cu30, with its lowest 60 atoms held, in a cell of 1.83 nm² by 25 Å, with a dipole correction. Its k-mesh is 2×2 shifted for structures and 3×3 for energies, which are extrapolated from a Gaussian smearing of 0.2 eV. Each energy had a search for lower electronic states. rev-vdW-DF2's also tested for a magnet, and the other methods have spin only where it found one. Free molecules and solids were relaxed in rev-vdW-DF2 too, in cells and meshes of their own, and each method has one cutoff for them and the slab. Atoms count as bonded within 1.22 times the sum of their covalent radii plus 0.1 Å, and hollows of different stacking aren't told apart. Wavenumbers are with the slab held still, so by the reduced mass the stretch of a bond to one of its atoms is too low, by up to about half where that atom is much the lighter.", "search": "The learned potential PET-MAD relaxed 112 starts, which were made by docking it at random sites. It then tried 96 changes to the lowest. Another learned potential relaxed 144 more starts. DFT relaxed 4 of the proposed structures.", "known_errors": ["Against 9 binding energies of H, O and small molecules on Ru, Rh and Ir, derived from measurements, the mean absolute error was 0.33 eV (29% of the mean size) in rev-vdW-DF2, 0.49 (43%) in r²SCAN+rVV10, 0.33 (29%) in optB88-vdW and 0.29 (25%) in RPBE. In rev-vdW-DF2, all of them were too strong. RPBE's error is mostly that of NH₃ and two alkanes, which it binds too weakly or not at all. In rev-vdW-DF2, 7 differences between them of over 0.2 eV (0.61 on average) were 25% off, and 100% had the right sign. So rev-vdW-DF2 missed our pass mark (0.2 eV and 25%, with differences under 50% off and 85% right in sign). Trends between faces are barely tested. No measured case had a halogen, a precursor or a large ligand, or was on Mo or a compound.", "In all 26 whole reactions that were checked against tabulated enthalpies (of metal halides, carbonyls and RuO₄), all four methods put the way from the gaseous precursor to the film too far uphill, by a mean 1.6 to 1.9 eV a molecule (47% to 57% of the mean size). Their spread doesn't show this error, and how it's shared among the steps is unknown.", "A random 75 early fragments were searched again, about three times as hard and from another seed. In rev-vdW-DF2 that found a state over 0.1 eV lower (3% of a mean formation energy) in 6 of them, by at most 0.8 eV. The larger ones among them had had about 50 to 65 starts on PET-MAD, where later ones have 112."], "first_starts_that_became_something_else_on_PET-MAD": {"Al(iPr-amd)* + CH3*": 3}, "formation_energy_eV": {"reaction": "Al(solid) + 9 CH4(g) + 2 NH3(g) → Al(iPr-amd)(CH3)* + 11 H2(g)", "rev-vdW-DF2": 5.17, "r²SCAN+rVV10": 5.89, "optB88-vdW": 4.82, "RPBE": 9.01, "range": "4.19 eV, 67% of their mean size (1.07 eV without RPBE)", "signs": "agree"}, "in_rev-vdW-DF2": {"bonded": "Al to 3 Al and 1 Cu; C to 1 Al; N to 1 Al (×2)", "bonds_to_the_slab_Å": {"Al1–Cu(s)": [2.58], "Al1–Al(s)": [2.75, 2.85, 3.11], "C10–Al(s)": [2.18], "N11–Al(s)": [1.94], "N22–Al(s)": [1.98]}, "own_bonds_Å": {"Al1–C2": 1.98, "Al1–C10": 2.52, "C6–C10": 1.53, "Al1–N11": 2.0, "C10–N11": 1.53, "N11–C12": 1.5, "C12–C14": 1.52, "C12–C18": 1.53, "Al1–N22": 2.0, "C10–N22": 1.53, "N22–C23": 1.5, "C23–C25": 1.53, "C23–C29": 1.53}, "bader_charge_e": -1.13, "bader_charges_e": {"Al1": 2.09, "C2": -0.72, "C6": 0.0, "C10": -0.09, "N11": -1.51, "C12": 0.33, "C14": 0.0, "C18": 0.01, "N22": -1.48, "C23": 0.33, "C25": 0.01, "C29": 0.01}, "work_function_eV": {"clean": 4.06, "with_it": 3.47}, "d_band_centre_of_the_bonded_atoms_when_clean_eV": -3.81, "largest_move_of_a_slab_atom_Å": 0.47, "poses_and_their_eV_above_it_on_the_structures_mesh": [["Al to 3 Al and 1 Cu; C to 1 Al; N to 1 Al (×2)", 0.0], ["Al to 4 Al and 1 Cu; C to 1 Al; N to 1 Al (×2)", 0.02]], "structure_Å": "Al1 0.00 0.00 1.81; C2 0.14 -1.44 3.16; H3 -0.78 -2.05 3.16; H4 0.97 -2.13 2.95; H5 0.27 -1.04 4.18; C6 -0.89 3.65 2.73; H7 -1.92 3.99 2.53; H8 -0.24 4.51 2.47; H9 -0.80 3.48 3.81; C10 -0.57 2.46 1.83; N11 -1.53 1.27 2.00; C12 -2.48 1.29 3.16; H13 -2.96 2.28 3.16; C14 -3.58 0.25 3.01; H15 -4.24 0.27 3.89; H16 -4.21 0.45 2.12; H17 -3.17 -0.77 2.92; C18 -1.81 1.07 4.53; H19 -2.50 1.38 5.32; H20 -1.58 0.01 4.68; H21 -0.88 1.64 4.65; N22 0.81 1.82 2.01; C23 1.60 2.17 3.24; H24 0.88 2.25 4.08; C25 2.59 1.06 3.59; H26 3.34 0.94 2.79; H27 2.11 0.09 3.75; H28 3.12 1.33 4.52; C29 2.36 3.49 3.14; H30 1.75 4.32 2.75; H31 2.74 3.78 4.13; H32 3.23 3.38 2.47; Cu(s) 0.14 -0.19 -0.76; Al(s) -1.97 0.96 0.14; Al(s) 1.67 1.70 0.24; Al(s) -1.41 -2.06 -0.05; Al(s) -0.72 3.50 -0.07"}, "run_times": ["a search for a fragment's poses with the learned potential PET-MAD (142 atoms): 1,265 s on 16 vCPUs (AMD EPYC).", "relaxations with a learned potential, and not DFT (142 atoms): 47 s on one shared H100.", "rev-vdW-DF2 relaxation of a slab, 5 runs (110 to 142 atoms): 31 to 469 s each on 16 vCPUs (AMD EPYC, Intel Xeon).", "rev-vdW-DF2 single point on a slab, with a search for lower electronic states, 4 runs (110 to 142 atoms): 31 to 418 s each on 16 vCPUs (AMD EPYC, Intel Xeon).", "r²SCAN+rVV10 single point on a slab, with a search for lower electronic states, 2 runs (110 to 142 atoms): 165 to 182 s each on 16 vCPUs (AMD EPYC).", "optB88-vdW single point on a slab, with a search for lower electronic states, 2 runs (110 to 142 atoms): 66 to 82 s each on 16 vCPUs (AMD EPYC).", "RPBE single point on a slab, with a search for lower electronic states, 2 runs (110 to 142 atoms): 41 to 200 s each on 16 vCPUs (AMD EPYC, Intel Xeon).", "rev-vdW-DF2 force constants of an adsorbate by finite differences in the DFT code, 6 runs (142 atoms): 569 to 3,313 s each on 16 vCPUs (AMD EPYC, Intel Xeon)."]}